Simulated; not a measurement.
{"formula": "C12H14N2O8S2", "space_group": "P2_1/c", "property": "Bader charges", "method": {"name": "r²SCAN+rVV10, with Bader's analysis of the density", "program": "our DFT code", "known_error": "In our tests on over 100 crystals, our DFT code's and VASP's mean charges of an element differed by 0.01 e in the median, and by about 0.3 e at most, in perchlorates, where our DFT code's match a calculation with all the electrons."}, "notes": ["Sites are numbered by element in the order of the structure's list, and are given only where an element's atoms differ by 0.05 e or more.", "A Bader charge is not an oxidation state: in a salt it's usually smaller, and in an alloy it also counts how the atoms share the space.", "Our own script averages the atoms' charges, and gives any maximum of the density on a bond between two like atoms of a non-metal or metalloid to those atoms.", "The remaining notes are on the crystal's structure and ground state.", "In a crystal of molecules, the gap in r²SCAN+rVV10 was typically 35 to 45% narrower than by G₀W₀ in our tests."], "caution": "The crystal's structure or ground state is in some doubt; see the notes after the results.", "structure": {"cell": {"a": 8.582, "b": 8.328, "c": 10.051, "beta": 90.04}, "sites": [["C", "4e", -0.0067, 0.0494, 0.0635], ["C", "4e", 0.2383, -0.0268, 0.797], ["C", "4e", 0.254, 0.6699, 0.4984], ["C", "4e", 0.3941, 0.5543, 0.2724], ["C", "4e", 0.4092, 0.7015, 0.4769], ["C", "4e", 0.481, 0.6426, 0.3632], ["H", "4e", 0.039, 0.5156, 0.6484], ["H", "4e", 0.0546, 0.1634, 0.0541], ["H", "4e", 0.1642, 0.0413, 0.7308], ["H", "4e", 0.1903, 0.7115, 0.5846], ["H", "4e", 0.3962, 0.1644, 0.1533], ["H", "4e", 0.4458, -0.0044, 0.6833], ["H", "4e", 0.4746, 0.7286, 1.0481], ["O", "4e", 0.0787, 0.2071, 0.3258], ["O", "4e", 0.0459, 0.5461, 0.9508], ["O", "4e", 0.269, 0.1367, 0.4959], ["O", "4e", 0.2467, -0.0282, 0.2946], ["N", "4e", 0.1719, 0.5832, 0.4093], ["S", "4e", 0.1731, 0.0825, 0.3862]], "relaxed_in": "r²SCAN+rVV10", "starting_structure": "a measured one from the Crystallography Open Database"}, "values": {"mean_charges_e": {"C": 0.22, "H": 0.13, "O": -1.21, "N": -1.33, "S": 3.95}, "charges_of_unlike_sites_e": {"C1": 0.31, "C2": 0.47, "C3": 0.47, "C4": 0.02, "C5": 0.05, "C6": -0.01, "H1": 0.11, "H2": 0.12, "H3": 0.18, "H4": 0.16, "H5": 0.13, "H6": 0.12, "H7": 0.12, "O1": -1.4, "O2": -0.67, "O3": -1.4, "O4": -1.39}, "mean_basin_volumes_Å3": {"C": 10.2, "H": 5.4, "O": 16.4, "N": 11.2, "S": 3.9}}, "ground_state": {"method": "r²SCAN+rVV10", "program": "our DFT code", "energy_above_hull_meV_per_atom": 301, "magnetic_order": "none"}, "notes_on_the_results": {"notes": ["The remaining notes are on the crystal's structure and ground state.", "The crystal's relaxation moved far from the starting structure.", "Its volume ends 7% smaller and its cell's b ends 14% shorter than in the measured structure from which it began. The calculation leaves out thermal and zero-point expansion."]}, "run_times": {"this_property": ["Our DFT code, r²SCAN+rVV10 single point with Bader charges (76 atoms, 60 k-points): 33 s on 16 vCPUs (AMD EPYC)."]}}